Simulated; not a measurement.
{"formula": "Rb2HgNiF6", "space_group": "Fm-3m", "property": "effective masses", "method": {"name": "r²SCAN+U without spin–orbit coupling or phonons, as the bare bands' conductivity masses, averaged over each edge's carriers at 300 K", "program": "The DFT code and BoltzTraP2 26.3.1", "known_error": "We have no test on magnets, whose masses depend strongly on the functional and the U."}, "notes": ["The distance to the next band is the least at one k-point, among the states within 0.1 eV of the edge.", "The masses are averaged over magnetic domains.", "Spin–orbit coupling on its heavy atoms can change the masses markedly.", "The moments are held in their order, which a real crystal may have lost at 300 K. Another order, even of nearly the same energy, can halve or double a heavy mass.", "These masses can depend strongly on the U, and with the same U two codes differed by a quarter in one of our tests. Real carriers in such a crystal may hop as small polarons, which are left out.", "The remaining notes are on the crystal's structure and ground state.", "In our tests on five chlorides and bromides, the gap in r²SCAN with a U was up to 1.5 eV too narrow. We have tested no fluoride, whose gap may be several eV too narrow.", "r²SCAN+U can choose the wrong magnetic order, or give one to a crystal that really has none."], "values": {"electron_mass_mₑ": 0.55, "electron_density_of_states_mass_mₑ": 0.54, "effective_density_of_conduction_states_at_300_K_per_cm3": 9.9e+18, "distance_to_the_next_conduction_band_of_its_spin_eV": 0.94, "hole_mass_mₑ": 0.99, "hole_density_of_states_mass_mₑ": 2.2, "effective_density_of_valence_states_at_300_K_per_cm3": 8.2e+19, "distance_to_the_next_valence_band_of_its_spin_eV": 0.51}, "structure": {"cell": {"a": 8.587}, "sites": [["Rb", "8c", 0.25, 0.25, 0.25], ["Hg", "4a", 0, 0, 0], ["Ni", "4b", 0.5, 0.5, 0.5], ["F", "24e", 0.2663, 0, 0]], "relaxed_in": "r²SCAN+U (U = 2.4 eV on Ni)", "starting_structure": "a calculated one from the Alexandria database"}, "ground_state": {"method": "r²SCAN+U", "program": "dft", "energy_above_hull_meV_per_atom": 0, "magnetic_order": "antiferromagnetic"}, "notes_on_the_results": {"notes": ["The magnetic cell is twice as large as the crystal's primitive cell. That folds the bands, so the next band can be the same one, brought from another wavevector."]}, "run_times": {"this_property": ["r²SCAN+U single point with band energies, 6 runs (20 atoms, 108 k-points, spin-polarised): from 10 s (bands at 1 k-point) to 72 s (bands at 320 k-points) on 16 vCPUs (Intel Xeon), summing to 3.8 min.", "BoltzTraP2, band interpolation and Boltzmann transport (20 atoms, 4 bands, 209 irreducible k-points): 3 s on 4 vCPUs (AMD EPYC).", "Together these used 61 vCPU-minutes."]}}